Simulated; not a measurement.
{"formula": "La3Mg3IrPt2", "space_group": "P-62m", "property": "plasma frequency and Fermi velocity", "method": {"name": "r²SCAN", "program": "The DFT code and BoltzTraP2 26.3.1", "known_error": "In our tests on 28 metals, its plasma frequencies missed the measured ones by 13% in the median and were mostly too high, most of all in the magnets Fe and FeSn, at 1.7 and 2.6 times the measured."}, "notes": ["BoltzTraP2 interpolated the bands from 1342 irreducible k-points. The sums over the Fermi surface are at 300 K, without spin–orbit coupling. The plasma frequency is Drude's, unscreened. All electrons are taken to have one mean free path λ, which isn't calculated. Correlations that make electrons heavier are left out."], "values": {"plasma_frequency_eV": 3.0, "rms_fermi_velocity_1e5_m_per_s": 3.52, "resistivity_times_mean_free_path_1e-16_ohm_m2": 20.4, "lowest_plasma_frequency_eV": 2.72, "highest_plasma_frequency_eV": 3.5, "resistivity_times_mean_free_path_along_best_axis_1e-16_ohm_m2": 14.7, "resistivity_times_mean_free_path_along_worst_axis_1e-16_ohm_m2": 25.2}, "structure": {"cell": {"a": 7.57, "c": 4.222}, "sites": [["La", "3f", 0.4094, 0, 0], ["Mg", "3g", 0.7671, 0, 0.5], ["Ir", "1a", 0, 0, 0], ["Pt", "2d", "1/3", "2/3", 0.5]], "relaxed_in": "r²SCAN", "starting_structure": "a calculated one from the Open Quantum Materials Database"}, "ground_state": {"method": "r²SCAN", "program": "dft", "energy_above_hull_meV_per_atom": 9, "magnetic_order": "none"}, "notes_on_the_results": {"notes": ["The plasma frequency is 2.72 eV in the ab plane and 3.50 along c, with a root mean square of 3.00. On their own k-mesh, these sums have 0.65 states per eV and atom at the Fermi level.", "The resistivity times λ is 25.2 × 10⁻¹⁶ Ω m² in the ab plane and 14.7 along c, with a harmonic mean of 20.4."]}, "run_times": {"this_property": ["r²SCAN single point with band energies (9 atoms, 270 k-points, bands at 42 k-points): 30 s on 4 vCPUs (AMD EPYC).", "r²SCAN single point with band energies, 8 runs (9 atoms, 270 k-points): from 16 s (bands at 108 k-points) to 41 s (bands at 1,342 k-points) on 16 vCPUs (AMD EPYC), summing to 3.2 min.", "BoltzTraP2, band interpolation and Boltzmann transport, 5 runs (9 atoms, 7 bands): from 4 s (42 irreducible k-points) to 25 s (1,342 irreducible k-points) on 4 vCPUs (AMD EPYC), summing to 44 s.", "Together these used 56 vCPU-minutes."]}}